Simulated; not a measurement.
{"property": "how strain changes a point defect's energies", "host": "fcc Ag", "formula": "Ag", "defect": "Be on a site of Ag", "symbol": "Be_Ag", "method": "Plane-wave PAW DFT in our DFT code, in a supercell of 108 sites with 6×6×6 k-points, Methfessel–Paxton smearing of 0.2 eV and the defect's own symmetry, at 0 K and without vibrations, dispersion or spin–orbit coupling. It started on that site and was rattled and relaxed, and no other site was searched. PBEsol relaxed the atoms to 0.005 eV/Å without strain, and to 0.01 at each strain of the series. r²SCAN and RPBE each moved the atoms again, without strain. Each method has its own lattice and elastic constants, and its cutoff's middle is 390 eV in PBEsol, 450 eV in r²SCAN and 390 eV in RPBE. Each relaxed cell was searched for lower electronic states of that symmetry. A strained one starts from the unstrained structure and magnetic order, so another form may come lower under strain. Dipoles come from the stress less the perfect supercell's, averaged over the defect's own symmetry.", "known_error": "On about 4×4×4 k-points the main method (PBEsol, or RPBE in Fe, Co and Ni) missed 63 measured volumes of solutes and vacancies in elemental metals by just over 25% of their mean size on average, with every clear sign right, which narrowly fails a mark that was set beforehand. It was worst in iron and for both vacancies that were checked, whose contractions came out about twice the measured ones. No compound was checked. The series' departures from straight lines depend on the k-mesh, and are unsure.", "definitions": "Strain and stress are positive in tension. The conventional cell's a lies along x and its b in the plane of x and y, and tensors are listed as xx, yy, zz, yz, xz and xy. The elastic dipole is minus the formation energy's slope in the strain, with the atoms' chemical potentials fixed. The relaxation volume is that energy's slope in the pressure, where 1 Å³ is 6.24 meV/GPa. It's the crystal's change of volume at a fixed number of sites. An atom's listed neighbours are only its nearest, and may leave out bonds that are over about a tenth longer. Under biaxial strain the crystal is a film on the named plane with a free face, and under uniaxial stress a bar along the named direction with free sides, both by linear elasticity.", "notes": ["In this host even 6×6×6 k-points leave a solute's relaxation volume somewhat uncertain. "], "host_crystal": {"space_group": "Fm-3m", "a_b_c_Å": {"PBEsol": [4.054, 4.054, 4.054], "r²SCAN": [4.105, 4.105, 4.105], "RPBE": [4.211, 4.211, 4.211]}, "volume_per_atom_Å3": {"PBEsol": 16.65, "r²SCAN": 17.29, "RPBE": 18.67}, "bulk_modulus_GPa": {"PBEsol": 119, "r²SCAN": 103, "RPBE": 74}, "elastic_constants_in_PBEsol_GPa": {"C11": 144, "C12": 106, "C44": 53}}, "structure_in_PBEsol": {"point_group_within_0.04_Å": "m-3m", "in_words": "One Be has 12 Ag at 2.81 Å, and lies on a site of Ag, which in the perfect crystal has 12 neighbours at a mean 2.87 Å.", "nearest_atoms_Å": ["Be 0.00 0.00 0.00", "Ag 0.00 -1.98 1.98", "Ag -1.98 1.98 0.00", "Ag -1.98 0.00 1.98", "Ag 0.00 1.98 1.98", "Ag 1.98 -1.98 0.00", "Ag -1.98 0.00 -1.98", "Ag 0.00 1.98 -1.98", "Ag 1.98 1.98 0.00", "Ag 1.98 0.00 -1.98", "Ag -1.98 -1.98 0.00", "Ag 1.98 0.00 1.98", "Ag 0.00 -1.98 -1.98"]}, "Bader_charges_and_volumes_in_PBEsol": "Be +0.86 e and 7.6 Å³", "elastic_dipole_eV": {"PBEsol": [-4.6, -4.6, -4.6, 0.0, 0.0, 0.0], "r²SCAN": [-4.6, -4.6, -4.6, 0.0, 0.0, 0.0], "RPBE": [-4.1, -4.1, -4.1, 0.0, 0.0, 0.0]}, "relaxation_volume_Å3": {"PBEsol": -6.1, "r²SCAN": -7.1, "RPBE": -9.0}, "slopes_of_the_formation_energy": {"meV_per_%_of_biaxial_strain": {"(1 1 1)": {"PBEsol": 51, "r²SCAN": 50, "RPBE": 48}}, "meV_per_%_of_strain_under_uniaxial_stress": {"[1 0 0]": {"PBEsol": 7, "r²SCAN": 7, "RPBE": 7}}}, "agreement_of_the_methods": "Each of the defect's volumes and slopes has 3 methods. Of the 2 that aren't close to zero, they agree on every sign, and their range is a median 19% of the largest size. With PBEsol in VASP at 600 eV, on the same lattice, elastic constants and k-points, the relaxation volume of the defect is -6.0 Å³ against -6.1, which differs by 1% of the host's volume per atom. Its dipole's components change by up to 0.1 eV and its principal values by 0.1, of at most 4.6.", "series_in_PBEsol": {"hydrostatic_pressure": {"volume_change_%": [-1.5, 0.0, 1.5], "pressure_GPa": [1.87, 0.0, -1.7], "defect": {"change_in_formation_energy_meV": [-71, 0, 66], "mean_distance_from_Be_to_its_12_nearest_Ag_Å": [2.791, 2.805, 2.819]}}, "biaxial_strain_on_(1 1 1)": {"strain_%": [-2.0, -1.0, 0.0, 1.0, 2.0], "stress_GPa": [-4.72, -2.18, 0.0, 1.84, 3.35], "volume_change_per_unit_strain": 1.12, "defect": {"change_in_formation_energy_meV": [-131, -57, 0, 46, 81], "mean_distance_from_Be_to_its_12_nearest_Ag_Å": [2.785, 2.795, 2.805, 2.815, 2.826]}}, "uniaxial_stress_along_[1 0 0]": {"strain_%": [-1.0, 0.0, 1.0], "stress_GPa": [-0.51, 0.0, 0.56], "volume_change_per_unit_strain": 0.15, "defect": {"change_in_formation_energy_meV": [-9, 0, 4], "mean_distance_from_Be_to_its_12_nearest_Ag_Å": [2.804, 2.805, 2.806]}}}, "run_times": ["PBEsol relaxation, in our DFT code (108 atoms): 82 s on 16 vCPUs (Intel Xeon).", "PBEsol relaxation and search for lower states of the perfect supercell, in our DFT code (108 atoms): 148 s on 16 vCPUs (AMD EPYC).", "PBEsol relaxation and search for lower states, in our DFT code (108 atoms): 275 s on 16 vCPUs (AMD EPYC).", "PBEsol relaxations and searches for lower states under strain of the perfect supercell, in our DFT code, 2 runs (108 atoms): 435 to 941 s each on 16 vCPUs (AMD EPYC).", "PBEsol relaxations and searches for lower states under strain, in our DFT code, 2 runs (108 atoms): 1,061 to 1,123 s each on 16 vCPUs (Intel Xeon, Intel Xeon Platinum 8488C).", "PBEsol relaxations and searches for lower states under strain of the perfect supercell, in our DFT code, in which at least one calculation stopped for want of memory (108 atoms): 2,046 s on 16 vCPUs (AMD EPYC).", "PBEsol relaxations and searches for lower states under strain of the perfect supercell, in our DFT code (108 atoms): 1,536 s on 32 vCPUs (Intel Xeon).", "PBEsol relaxations and searches for lower states under strain, in our DFT code, in which at least one calculation stopped for want of memory (108 atoms): 395 s on 16 vCPUs (AMD EPYC).", "PBEsol relaxations and searches for lower states under strain, in our DFT code (108 atoms): 1,042 s on 32 vCPUs (AMD EPYC).", "r²SCAN relaxation and search for lower states of the perfect supercell, in our DFT code (108 atoms): 431 s on 16 vCPUs (AMD EPYC).", "r²SCAN relaxation and search for lower states, in our DFT code (108 atoms): 493 s on 16 vCPUs (AMD EPYC 9755).", "RPBE relaxation and search for lower states of the perfect supercell, in our DFT code (108 atoms): 187 s on 16 vCPUs (AMD EPYC).", "RPBE relaxation and search for lower states, in our DFT code (108 atoms): 286 s on 16 vCPUs (Intel Xeon)."]}